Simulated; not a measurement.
{"formula": "MgMnO2", "space_group": "R-3m", "property": "Bader charges", "method": {"name": "r²SCAN+U (U = 1.7 eV on Mn), with Bader's analysis of the density", "program": "our DFT code", "known_error": "In our tests on over 100 crystals, our DFT code's and VASP's mean charges of an element differed by 0.01 e in the median, and by about 0.3 e at most, in perchlorates, where our DFT code's match a calculation with all the electrons."}, "notes": ["A Bader charge is not an oxidation state: in a salt it's usually smaller, and in an alloy it also counts how the atoms share the space.", "Our own script averages the atoms' charges, and gives any maximum of the density on a bond between two like atoms of a non-metal or metalloid to those atoms.", "The remaining notes are on the crystal's structure and ground state.", "In our tests on oxides of divalent Mn or Ni, the gap in r²SCAN with a U was mostly too narrow, by up to 1.8 eV.", "r²SCAN+U can choose the wrong magnetic order, or give one to a crystal that really has none."], "caution": "The crystal's structure or ground state is in some doubt; see the notes after the results.", "values": {"mean_charges_e": {"Mg": 1.75, "Mn": 1.47, "O": -1.61}, "mean_basin_volumes_Å3": {"Mg": 4.6, "Mn": 9.4, "O": 13.3}}, "structure": {"cell": {"a": 3.049, "c": 15.12}, "sites": [["Mg", "3a", 0, 0, 0], ["Mn", "3b", 0, 0, 0.5], ["O", "6c", 0, 0, 0.2553]], "relaxed_in": "r²SCAN+U (U = 1.7 eV on Mn)", "starting_structure": "a calculated one from the Alexandria database"}, "ground_state": {"method": "r²SCAN+U", "program": "our DFT code", "energy_above_hull_meV_per_atom": 18, "magnetic_order": "antiferromagnetic"}, "notes_on_the_results": {"notes": ["The remaining notes are on the crystal's structure and ground state.", "A non-collinear magnetic order, of which none was calculated, is likely to be lower.", "In its magnetic order, a distortion shifts atoms by up to 0.03 Å, which is averaged out in the structure that is given."]}, "run_times": {"this_property": ["Our DFT code, r²SCAN+U single point with Bader charges (16 atoms, 216 k-points, spin-polarised): 26 s on 16 vCPUs (AMD EPYC)."]}}